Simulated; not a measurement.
{"formula": "PrPt2", "space_group": "Fd-3m", "property": "relaxed structure and ground state", "method": {"name": "r²SCANh", "program": "our DFT code", "in_general": "The crystal is relaxed with density functional theory in our DFT code, a plane-wave PAW code, using r²SCANh, a hybrid of r²SCAN with a tenth of exact exchange, with spin. DFT starts from a learned potential's guess (PET-MAD or PET-OMat) where that lies near the starting structure, and from the starting structure too where the guess goes far. A few collinear magnetic orders are tried wherever a moment survives, and the relaxation keeps the starting symmetry unless such an order lowers it. All this is at 0 K, for perfectly ordered crystals, without zero-point energy, spin–orbit coupling, a Hubbard U or long-range dispersion forces. Here r²SCAN relaxes each crystal first and searches its magnetic orders. r²SCANh then relaxes it again on a coarser k-mesh, and its energy is corrected to the usual mesh by the change that r²SCAN shows between the two. That leaves an error of about 2 meV per atom in an insulator, and up to 20 in a metal. Where both functionals give a crystal no moments and a gap of over 0.15 eV, and r²SCAN shows that the coarser mesh displaces its structure, that is corrected in the same way.", "caveats": ["Holding 4f in the core can leave false steps in formation energy against La and Lu, which keep it in the valence. We haven't measured them in r²SCANh. A frozen 4f shell overstates the lanthanides' contraction. In our r²SCAN tests against measured cells, insulators' volumes were typically 2% too large with Pr or Nd and 1 to 2% too small with Dy to Tm, against 0.5% too large with Y, La or Lu.", "Our PAW files hold the 4f electrons of Pr in the core, as those of a trivalent ion, so its 4f moments and levels are left out unless a method treats that shell by name."]}, "notes": ["Pr is calculated as trivalent, with its 4f electrons held in the core, so their moment and levels are left out. Its PAW file is pslibrary's, regenerated by Quantum ESPRESSO 7.5's atomic code with an added f projector that was set by agreement with VASP.", "Holding 4f in the core can leave false steps in formation energy against La and Lu, which keep it in the valence. We haven't measured them in r²SCANh. A frozen 4f shell overstates the lanthanides' contraction. In our r²SCAN tests against measured cells, insulators' volumes were typically 2% too large with Pr or Nd and 1 to 2% too small with Dy to Tm, against 0.5% too large with Y, La or Lu.", "r²SCANh began from r²SCAN's result, and ran on a coarser k-mesh. Its energy is corrected to the usual mesh by the change that r²SCAN shows between the two, which in a metal leaves it uncertain by 5 to 20 meV per atom."], "structure": {"origin_choice": 2, "cell": {"a": 7.773}, "sites": [["Pr", "8a", 0.125, 0.125, 0.125], ["Pt", "16d", 0.5, 0.5, 0.5]], "relaxed_in": "r²SCANh", "starting_structure": "a measured one from the Crystallography Open Database", "before_relaxation": {"space_group": "Fd-3m", "origin_choice": 2, "cell": {"a": 7.709}, "sites": [["Pr", "8a", 0.125, 0.125, 0.125], ["Pt", "16d", 0.5, 0.5, 0.5]]}}, "values": {"volume_Å3_per_atom": 19.56, "density_g_per_cm3": 15.02, "formation_energy_eV_per_atom": -1.17, "band_gap_eV": 0.0, "magnetic_order_without_4f_moments": "none"}, "measured": ["Measured at an unlisted temperature: a = 7.709 Å (Cryst. Electr. Field Eff. f-Electron Magn., Proc. 4th Int. Conf. 1981, 13, 1982; COD 1538203). The relaxed volume is 2.5% larger."], "notes_on_the_results": {"notes": ["Relaxed PrPt₂: space group Fd-3m, 6 atoms in the primitive cell, 19.56 Å³ per atom, 15.02 g/cm³", "Neighbours: Pr has 12 Pt at 3.22 Å and 4 Pr at 3.37 Å. Pt has 6 Pt at 2.75 Å and 6 Pr at 3.22 Å [icosahedron].", "Formation energy: −1.170 eV per atom, from double hcp Pr (space group P6_3/mmc) and fcc Pt (space group Fm-3m, ferromagnetic in the lowest state that our search found in r²SCANh, unlike the real metal).", "Magnetism: no moments. Pr's 4f moment is left out, since its 4f electrons are held in the core. No lower state with moments came from a search in r²SCAN, or from a start with high spins in r²SCANh.", "r²SCAN had relaxed the crystal to 19.69 Å³ per atom.", "Band gap (r²SCANh): none, so it is a metal."]}, "run_times": {"this_calculation": ["The learned potential PET-OMat, first guess at the structure, which DFT may not use (6 atoms): 7 s on 4 vCPUs (Intel Xeon).", "Our DFT code, r²SCAN single point, 7 runs (6 atoms): from 3 s (7×7×7 k-mesh, light settings) to 5 s (7×7×7 k-mesh, spin-polarised, light settings) on 4 vCPUs (AMD EPYC), summing to 28 s.", "Our DFT code, r²SCAN relaxation (6 atoms, 7×7×7 k-mesh, 3 steps): 6 s on 4 vCPUs (AMD EPYC).", "Our DFT code, r²SCANh single point, 3 runs (6 atoms, 5×5×5 k-mesh): from 29 s to 64 s (spin-polarised) on 16 vCPUs (Intel Xeon), summing to 2.2 min.", "Our DFT code, r²SCANh relaxation (6 atoms, 5×5×5 k-mesh, 4 steps): 61 s on 16 vCPUs (Intel Xeon).", "Together these used 54 vCPU-minutes."]}}